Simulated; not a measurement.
{"property": "hyperfine couplings of a paramagnetic defect, as ESR and ENDOR would see them", "host": "monoclinic HfO₂", "formula": "HfO2", "defect": "Mn on a site of Hf", "symbol": "Mn_Hf", "charge": 2, "spin_S": "5/2", "method": "Every coupling is calculated by DFT, and not measured, in the plane-wave PAW program VASP 6.6.1 (a patched build), with the tensors as in Szász, Hornos, Marsman and Gali (Phys. Rev. B 88, 075202). Each is under its method's name: the screened hybrid HSE06; DD-PBE0, an unscreened hybrid with a share of 1/ε∞ = 0.22 of exact exchange (with ε∞ from r²SCAN in our DFT code); the meta-GGA r²SCAN; or the GGA PBEsol. With less exact exchange a trapped carrier tends to spread further. The cell has 144 sites, on r²SCAN's lattice from our DFT code, with the Γ point alone, a cutoff of 400 eV and the PAW files Hf_sv, Mn_pv and O. The starting structure and the spin came from an earlier search over sites, shapes and spins, in r²SCAN and HSE06 in our DFT code. HSE06 relaxed it at that spin, aiming at forces under 0.05 eV/Å. Each method was then made self-consistent at that one structure and spin, from HSE06's orbitals. The contact term includes VASP's perturbative term for the core's polarisation at Mn and O, which VASP finds with a GGA's potential in every method. It leaves out the frozen core's polarisation at Hf. No quadrupole coupling is given for Hf, as the field gradient there depends too much on the PAW file or on spin–orbit coupling. No zero-field splitting is given, since this method can't give one for spins on heavier atoms or on separate anions. The calculation is scalar-relativistic, with no spin–orbit coupling, and so has no g shift and no orbital term. It has no vibrations either. Nuclear spins, moments and abundances are from EasySpin's table, after Stone (IAEA INDC(NDS)-0658 and 0650).", "lab_check": "For transition-metal guests' own nuclei, the method missed its check against 28 measured couplings: HSE06's median error in a coupling's size was 39%, with 8 within 30%. DD-PBE0's was 39%, r²SCAN's 51% and PBEsol's 48%. Even the 16 d³ and d⁵ ions of V to Fe, which have little orbital moment, were all too small in size in HSE06, by 30 to 57%. The 5 d⁷ and d⁸ ions of Co, Ni and Cu, whose orbital term is left out, were all too large, by 15 to 216%. For nuclei other than transition-metal guests' own, the method passed its check against 73 measured couplings of 45 centres: HSE06's median error in a coupling's size was 7%, with 65 within 30%. DD-PBE0's was 7%, r²SCAN's 10% and PBEsol's 19%. HSE06's median error in 16 measured quadrupole couplings' sizes was 8%, and 58 of 71 centres had the point group of their source's model. Signs weren't checked, and many of the measured values were read from abstracts or from others' tables. Another 8 measured centres have no finished calculation.", "known_error": "In tests in HSE06 on a few centres, the largest coupling of the atom with the most spin changed by up to 7% in a cell twice as large (5 centres, in SiC, AlN, Si₃N₄ and HfO₂), by up to 3% with a higher cutoff and finer grids (9 centres), and by under 1% when relaxed further (10). In the first two of those tests, weaker couplings changed by up to 11% and 6%. All of those were at the Γ point. For five more centres in smaller cells of InGaZnO₄, In₂O₃ and ZnO, three of them at a mean-value point, the higher cutoff and finer grids changed none by over 4%. In narrower gaps the spin reaches further, and the errors are larger: for Se⁺ in Si, in PBEsol, 512 sites on a mesh changed the nearest Si's coupling by about 20%, and a weaker one by over a factor of two. Each PAW file was tested on a few small radicals or free ions, against all-electron X2C in PySCF in the same functional, with the coupling's operator by our own code. Each isotope below has VASP's error in a for the worst test with s-like spin, and for the worst with pure p or d spin, whose a comes from polarisation alone, where there was such a test. Those errors are percentages of the all-electron HSE06 value, and a positive one lies on the side away from zero. With p or d spin, much of r²SCAN's and PBEsol's difference from HSE06 in a is this error in the core's treatment, so b and the atoms' spins compare the functionals more fairly. The field gradients weren't tested in that way. Quadrupole couplings of B, Zn, Ga, Ge and In may be somewhat off. Searching 47 defects again, with three times the random moves, found a state that was over 0.1 eV lower at 5 of their 154 stable charges (3%), all in oxides.", "definitions": "Couplings are for H = S·A·I, with the state's whole spin S, and include the sign of the isotope's magnetic moment. The isotropic part a is the contact term. The axial part b is half of the dipolar principal value of largest size, so an axial tensor has a + 2b along its axis and a − b across it. At g = 2, 28.0 MHz splits a line by 1 mT. Vzz is the electric field gradient's principal value of largest size, and η is |Vxx − Vyy|/|Vzz|. In the methods other than HSE06, b and Vzz are from the principal values whose axes lie nearest to HSE06's. An atom's spin is the net spin, in electrons, of all the space that is nearer to it than to any other atom, so a vacancy's is shared among its neighbours. The parts by angular momentum are those within its PAW sphere, which misses much of a diffuse orbital and can take in some of a neighbour's. Places are in Å from the defect's middle. They and the axes are in the Cartesian frame of the primitive cell below. A small v is a vacancy.", "notes": ["Spin lies in the d shell of Mn. Except in high-spin d⁵ and octahedral d³, the missing orbital term can change its couplings by up to a factor of three, or even their sign."], "structure_in_HSE06": {"in_words": "One Mn lies 0.39 Å from a 7-fold site of Hf, with 6 O at 1.83 to 2.05 Å.", "atoms_as_element_x_y_z_spin": ["Mn 0.00 0.00 0.00 2.96", "O 1.61 -0.86 -0.03 0.09", "O 0.69 0.80 1.53 0.00", "O -1.01 -1.31 0.89 -0.02", "O -1.48 1.23 0.50 0.03", "O -0.73 -0.96 -1.61 0.09", "O 0.97 1.50 -1.01 0.88", "O -1.36 1.41 -2.17 0.77"]}, "spin_on_all_atoms_by_element": {"HSE06": {"Hf": -0.04, "Mn": 2.96, "O": 2.08}, "DD-PBE0": {"Hf": -0.04, "Mn": 2.92, "O": 2.11}, "r²SCAN": {"Hf": -0.04, "Mn": 2.82, "O": 2.22}, "PBEsol": {"Hf": -0.03, "Mn": 2.72, "O": 2.31}}, "isotopes": {"⁵⁵Mn": {"I": "5/2", "γ/2π_MHz/T": 10.529, "Q_barn": 0.33, "natural_abundance_percent": 100.0, "tests_on_radicals": {"with pure d spin": {"all_electron_a_in_HSE06_MHz": -291, "VASP's_error_percent": {"HSE06": -9, "r²SCAN": 13, "PBEsol": 0}}}}, "¹⁷O": {"I": "5/2", "γ/2π_MHz/T": -5.774, "Q_barn": -0.0256, "natural_abundance_percent": 0.038, "tests_on_radicals": {"with s-like spin": {"all_electron_a_in_HSE06_MHz": -275, "VASP's_error_percent": {"HSE06": 3, "r²SCAN": 15, "PBEsol": 6}}, "with pure p spin": {"all_electron_a_in_HSE06_MHz": -58.8, "VASP's_error_percent": {"HSE06": 5, "r²SCAN": 69, "PBEsol": 19}}, "VASP's_error_in_b_in_HSE06_percent": 2}}, "¹⁷⁷Hf": {"I": "7/2", "γ/2π_MHz/T": 1.728, "Q_barn": 3.37, "natural_abundance_percent": 18.6, "tests_on_radicals": {"with pure d spin": "none", "with s-like spin": {"all_electron_a_in_HSE06_MHz": 511, "VASP's_error_percent": {"HSE06": 10, "r²SCAN": 10, "PBEsol": 12}}, "VASP's_error_in_b_in_HSE06_percent": -7}}}, "about_the_shells": "No symmetry was imposed on the runs. The approximate point group has those of the crystal's operations that keep the nearby atoms within 0.07 Å (0.2 Å in a flexible network, if its bonds match), and the main spins and their couplings within 15%, in HSE06 or on a mesh if one was run. Spins and tensors are averaged over it, since the supercell and its k-point often have less symmetry than the defect. Where they split like nuclei by more than that, the group found is too low. A shell is the nuclei of one element that lie about as far from the defect's middle and whose principal values match within about 5% of the largest, by symmetry or by chance. Its values are their mean, and its place, neighbours and axis are those of one of them. Only the defect's own atoms, those with the most spin and the most strongly coupled are given, and none that lies nearly as close to the defect's image in the next cell. The values are for one frozen structure, whose spin can be gathered on fewer atoms than ESR finds. A real centre that hops or tunnels between like distortions shows their average, and one on another of the host's sites may differ.", "approximate_point_group": "C1", "shells": [{"nucleus": "⁵⁵Mn", "count": 1, "role": "the defect's own and the one with the most spin in HSE06", "place_Å": "0.00 0.00 0.00", "neighbours": "6 O at 1.83 to 2.05 Å", "spin_on_each_atom": {"HSE06": 2.956, "DD-PBE0": 2.922, "r²SCAN": 2.82, "PBEsol": 2.718}, "spin_in_its_sphere_in_HSE06": {"s": 0.015, "p": 0.022, "d": 2.914}, "isotropic_a_MHz": {"HSE06": -80.0, "DD-PBE0": -80.0, "r²SCAN": -70.1, "PBEsol": -73.2}, "core's_part_of_a_in_HSE06_MHz": -152, "axial_b_MHz": {"HSE06": 4.06, "DD-PBE0": 4.06, "r²SCAN": 3.43, "PBEsol": 3.77}, "principal_values_in_HSE06_MHz": [-86.1, -82.0, -71.9], "axis_of_b_in_HSE06": "0.45 -0.41 0.79", "quadrupole_coupling_eQVzz/h_MHz": {"HSE06": 31.5, "DD-PBE0": 30.6, "r²SCAN": 26.1, "PBEsol": 18.9}, "η_in_HSE06": 0.4}, {"nucleus": "¹⁷O", "count": 1, "place_Å": "0.97 1.50 -1.01", "from_the_nearest_atom_with_the_most_spin_Å": 2.05, "neighbours": "1 Mn at 2.05 Å and 2 Hf at 2.29 to 2.39 Å", "spin_on_each_atom": {"HSE06": 0.877, "DD-PBE0": 0.862, "r²SCAN": 0.767, "PBEsol": 0.596}, "spin_in_its_sphere_in_HSE06": {"s": 0.013, "p": 0.696}, "isotropic_a_MHz": {"HSE06": -11.5, "DD-PBE0": -10.9, "r²SCAN": -19.7, "PBEsol": -4.78}, "core's_part_of_a_in_HSE06_MHz": 22.2, "axial_b_MHz": {"HSE06": -25.0, "DD-PBE0": -24.6, "r²SCAN": -21.4, "PBEsol": -13.8}, "principal_values_in_HSE06_MHz": [-61.5, 15.5, 11.5], "axis_of_b_in_HSE06": "-0.50 0.70 0.51", "quadrupole_coupling_eQVzz/h_MHz": {"HSE06": -12.9, "DD-PBE0": -12.6, "r²SCAN": -10.1, "PBEsol": -4.56}, "η_in_HSE06": 0.39}, {"nucleus": "¹⁷O", "count": 1, "place_Å": "-1.36 1.41 -2.17", "from_the_nearest_atom_with_the_most_spin_Å": 2.92, "neighbours": "3 Hf at 2.14 to 2.20 Å", "spin_on_each_atom": {"HSE06": 0.767, "DD-PBE0": 0.751, "r²SCAN": 0.68, "PBEsol": 0.55}, "spin_in_its_sphere_in_HSE06": {"s": 0.012, "p": 0.636}, "isotropic_a_MHz": {"HSE06": -9.92, "DD-PBE0": -9.27, "r²SCAN": -17.6, "PBEsol": -5.17}, "core's_part_of_a_in_HSE06_MHz": 20.3, "axial_b_MHz": {"HSE06": -24.0, "DD-PBE0": -23.6, "r²SCAN": -21.6, "PBEsol": -17.1}, "principal_values_in_HSE06_MHz": [-57.9, 14.2, 14.0], "axis_of_b_in_HSE06": "0.49 -0.57 0.66", "quadrupole_coupling_eQVzz/h_MHz": {"HSE06": -12.6, "DD-PBE0": -12.3, "r²SCAN": -10.8, "PBEsol": -7.78}, "η_in_HSE06": 0.03}, {"nucleus": "¹⁷O", "count": 1, "place_Å": "-0.73 -0.96 -1.61", "from_the_nearest_atom_with_the_most_spin_Å": 2.01, "neighbours": "1 Mn at 2.01 Å and 3 Hf at 2.21 to 2.58 Å", "spin_on_each_atom": {"HSE06": 0.088, "DD-PBE0": 0.095, "r²SCAN": 0.112, "PBEsol": 0.118}, "spin_in_its_sphere_in_HSE06": {"s": 0.002, "p": 0.068}, "isotropic_a_MHz": {"HSE06": -3.36, "DD-PBE0": -3.23, "r²SCAN": -4.68, "PBEsol": -1.65}, "core's_part_of_a_in_HSE06_MHz": 2.3, "axial_b_MHz": {"HSE06": -3.47, "DD-PBE0": -3.54, "r²SCAN": -3.55, "PBEsol": -3.24}, "principal_values_in_HSE06_MHz": [-10.3, 2.33, -2.11], "axis_of_b_in_HSE06": "-0.30 0.92 -0.26", "quadrupole_coupling_eQVzz/h_MHz": {"HSE06": -3.04, "DD-PBE0": -2.98, "r²SCAN": -2.76, "PBEsol": -2.49}, "η_in_HSE06": 0.79}, {"nucleus": "¹⁷O", "count": 1, "place_Å": "1.61 -0.86 -0.03", "from_the_nearest_atom_with_the_most_spin_Å": 1.83, "neighbours": "1 Mn at 1.83 Å and 2 Hf at 2.12 to 2.17 Å", "spin_on_each_atom": {"HSE06": 0.094, "DD-PBE0": 0.108, "r²SCAN": 0.148, "PBEsol": 0.176}, "spin_in_its_sphere_in_HSE06": {"s": 0.001, "p": 0.068}, "isotropic_a_MHz": {"HSE06": -2.07, "DD-PBE0": -2.07, "r²SCAN": -4.42, "PBEsol": -1.31}, "core's_part_of_a_in_HSE06_MHz": 2.45, "axial_b_MHz": {"HSE06": -4.02, "DD-PBE0": -4.15, "r²SCAN": -4.5, "PBEsol": -4.49}, "principal_values_in_HSE06_MHz": [-10.1, 5.82, -1.92], "quadrupole_coupling_eQVzz/h_MHz": {"HSE06": -4.33, "DD-PBE0": -4.16, "r²SCAN": -3.59, "PBEsol": -3.06}, "η_in_HSE06": 0.2}, {"nucleus": "¹⁷O", "count": 1, "place_Å": "-2.95 3.41 -2.65", "from_the_nearest_atom_with_the_most_spin_Å": 5.23, "neighbours": "3 Hf at 2.05 to 2.12 Å", "spin_on_each_atom": {"HSE06": 0.088, "DD-PBE0": 0.093, "r²SCAN": 0.109, "PBEsol": 0.116}, "spin_in_its_sphere_in_HSE06": {"s": 0.002, "p": 0.079}, "isotropic_a_MHz": {"HSE06": -2.68, "DD-PBE0": -2.56, "r²SCAN": -3.63, "PBEsol": -1.82}, "core's_part_of_a_in_HSE06_MHz": 2.57, "axial_b_MHz": {"HSE06": -3.09, "DD-PBE0": -3.22, "r²SCAN": -3.6, "PBEsol": -3.53}, "principal_values_in_HSE06_MHz": [-8.86, 0.45, 0.36], "axis_of_b_in_HSE06": "-0.64 0.76 0.02", "quadrupole_coupling_eQVzz/h_MHz": {"HSE06": -0.75, "DD-PBE0": -0.84, "r²SCAN": -1.07, "PBEsol": -1.09}, "η_in_HSE06": 0.86}, {"nucleus": "¹⁷O", "count": 1, "place_Å": "-1.01 -1.31 0.89", "from_the_nearest_atom_with_the_most_spin_Å": 1.88, "neighbours": "1 Mn at 1.88 Å and 3 Hf at 2.18 to 2.31 Å", "spin_on_each_atom": {"HSE06": -0.024, "DD-PBE0": -0.018, "r²SCAN": 0.005, "PBEsol": 0.028}, "spin_in_its_sphere_in_HSE06": {"s": -0.002, "p": -0.032}, "isotropic_a_MHz": {"HSE06": 1.84, "DD-PBE0": 1.64, "r²SCAN": 0.42, "PBEsol": 0.73}, "core's_part_of_a_in_HSE06_MHz": -0.93, "axial_b_MHz": {"HSE06": 2.68, "DD-PBE0": 2.54, "r²SCAN": 2.0, "PBEsol": 1.72}, "principal_values_in_HSE06_MHz": [7.19, -0.91, -0.78], "axis_of_b_in_HSE06": "0.63 0.67 -0.41", "quadrupole_coupling_eQVzz/h_MHz": {"HSE06": -4.87, "DD-PBE0": -4.78, "r²SCAN": -4.34, "PBEsol": -3.7}, "η_in_HSE06": 0.17}, {"nucleus": "¹⁷⁷Hf", "count": 1, "place_Å": "0.40 2.41 -3.03", "from_the_nearest_atom_with_the_most_spin_Å": 3.89, "neighbours": "7 O at 2.02 to 2.29 Å", "spin_on_each_atom": {"HSE06": -0.019, "DD-PBE0": -0.019, "r²SCAN": -0.02, "PBEsol": -0.015}, "spin_in_its_sphere_in_HSE06": {"s": -0.001, "p": -0.001, "d": -0.018}, "isotropic_a_MHz": {"HSE06": -5.39, "DD-PBE0": -5.24, "r²SCAN": -5.25, "PBEsol": -3.98}, "axial_b_MHz": {"HSE06": 0.17, "DD-PBE0": 0.17, "r²SCAN": 0.18, "PBEsol": 0.15}, "principal_values_in_HSE06_MHz": [-5.73, -5.4, -5.04]}], "agreement_between_methods": {"about": "Each is against HSE06. The overlap is 1 − Σ|s − s′|/Σ(|s| + |s′|) over all atoms, and is 1 where their spins are the same. The counts and the mean are over the shells above that have a principal value of 5 MHz or more in HSE06, and the mean is of the changes' sizes, in the principal value whose axis lies nearest to that of HSE06's largest. DD-PBE0 has nearly HSE06's share of exact exchange in this host, so their agreement is little test.", "DD-PBE0": {"overlap_of_the_atoms'_spins": 0.99, "shells_with_the_same_sign_of_a": "8 of 8", "same_strongest_shell": true, "mean_change_in_the_largest_principal_value_percent": 2}, "r²SCAN": {"overlap_of_the_atoms'_spins": 0.93, "shells_with_the_same_sign_of_a": "8 of 8", "same_strongest_shell": true, "mean_change_in_the_largest_principal_value_percent": 16}, "PBEsol": {"overlap_of_the_atoms'_spins": 0.85, "shells_with_the_same_sign_of_a": "8 of 8", "same_strongest_shell": true, "mean_change_in_the_largest_principal_value_percent": 23}}, "host_crystal": {"space_group": "P2_1/c", "primitive_cell_Å": ["5.1136 0.0000 -0.0068", "0.0000 5.1816 0.0000", "-0.8647 0.0000 5.2237"], "supercell_matrix": [[-1, 2, -1], [1, 2, 1], [2, -1, -1]], "nearest_image_Å": 12.4}, "run_times": ["a rough start in PBEsol or PBEsol+U, an HSE06 relaxation, and the couplings in HSE06 and then in the three other methods, in VASP (144 atoms): 16,861 s on 16 vCPUs (AMD EPYC)."]}